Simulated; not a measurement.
{"formula": "CeCuSe2", "space_group": "P2_1/c", "property": "band gap and magnetic moments under pressure", "method": {"name": "r²SCAN, from cells of slightly less and more volume with the shape and atoms relaxed, at 0 K", "program": "dft", "known_error": "In our tests of r²SCAN on nine mostly stiff crystals without moments, the gap's dE/d ln V was on average 1.0 eV from the measured one and its dE/dP 7 meV per GPa, though a soft crystal's error per GPa can be many times that, and those tests say nothing of a magnet's slopes."}, "notes": ["The remaining notes are on the crystal's structure and ground state.", "r²SCAN leaves the 4f electron of trivalent Ce at the Fermi level, which can make an insulator a metal. A partly filled 4f shell has several states in r²SCAN, and a calculation can end in one that is up to 0.1 eV per atom above the lowest.", "Beside the open 4f shell of trivalent Ce, Eu or Yb, the gap in r²SCAN usually opens at the 4f levels, and was 4 to 8 times too narrow in our tests on five oxides.", "r²SCAN can choose the wrong magnetic order, or give one to a crystal that really has none."], "caution": "Some of these results are doubtful; see the notes after them.", "values": {"gap_slope_with_pressure_meV_per_GPa": null, "gap_slope_with_log_volume_eV": null, "least_direct_gap_slope_with_log_volume_eV": null, "log_moment_slope_with_log_volume": 0.15, "hydrostatic_bulk_modulus_GPa": 62.6}, "structure": {"cell": {"a": 6.808, "b": 7.519, "c": 7.197, "beta": 97.25}, "sites": [["Ce", "4e", 0.1922, 0.0497, 0.3025], ["Cu", "4e", 0.4306, 0.6574, 0.4531], ["Se", "4e", 0.0883, 0.7244, 0.4979], ["Se", "4e", 0.4082, 0.1144, 0.721]], "relaxed_in": "r²SCAN", "starting_structure": "a measured one from the Crystallography Open Database"}, "ground_state": {"method": "r²SCAN", "program": "dft", "energy_above_hull_meV_per_atom": 0, "band_gap_eV": 0.63, "magnetic_order": "ferromagnetic", "kind_of_order_is_decided_in_this_method": false}, "notes_on_the_results": {"notes": ["With 2% less and more volume (steps of 0.02 in ln V), and the shape and atoms relaxed, in the same magnetic order, the pressure changes by +1.30 and −1.20 GPa, which is a bulk modulus of 62.6 GPa. Each 1% of volume changes a by 0.48%, b by 0.21% and c by 0.32%, and the angles too.", "The r²SCAN gap changes by −34 meV when squeezed and by +25 meV when stretched. Those make no single slope. The squeezed side alone gives a dE/d ln V of 1.72 eV and the stretched side 1.23, and neither counts as a result.", "The least direct gap changes by −34 meV when squeezed and by +25 meV when stretched. Those make no single slope. The squeezed side alone gives a dE/d ln V of 1.72 eV and the stretched side 1.23, and neither counts as a result.", "The integral of the spin density's size, which is 0.28 μB per atom, changes by −0.29% when squeezed and by +0.30% when stretched, so d ln m/d ln V is 0.15. The net moment doesn't change.", "The remaining notes are on the crystal's structure and ground state.", "The magnetic order is undecided, since the lowest states are too close to rank with confidence.", "The gap depends on the order: in r²SCAN and on the same k-points, another state, with opposed spins and no net moment, has a gap that is 0.12 eV wider."]}, "run_times": {"this_property": ["r²SCAN relaxation in a fixed cell, with its SCF unconverged, 9 runs (16 atoms, 120 k-points, spin-polarised): 2.6 to 6.0 min each on 16 vCPUs, summing to 37 min.", "r²SCAN relaxation in a fixed cell, 7 runs (16 atoms, 120 k-points, spin-polarised): from 21 min (3 steps) to 60 min (6 steps) on 16 vCPUs, summing to 4.2 h.", "r²SCAN relaxation in a fixed cell, 2 runs (16 atoms, 120 k-points, spin-polarised, 3 steps): 7.5 to 11 min each on 32 vCPUs (AMD EPYC).", "r²SCAN single point with band energies, 3 runs (16 atoms, 120 k-points, spin-polarised): from 8.5 min (bands at 49 k-points) to 14 min (bands at 36 k-points) on 16 vCPUs, summing to 36 min.", "Together these used 97 vCPU-hours."]}}